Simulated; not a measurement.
{"formula": "CaRhSn2", "space_group": "Cmcm", "property": "surface energy and work function", "of": {"face": "(0 0 1)", "termination": "Sn, with CaRh at 1.51 Å beneath it as cut"}, "method": {"name": "r²SCAN on a slab", "program": "dft", "known_error": "In our r²SCAN tests, work functions were 0.2 eV too low on average and up to 0.7 (37 faces of 16 crystals), and five elements' mean surface energies within 21% of measurement; compounds' are untested."}, "notes": ["The surface stress is rough: in our test on one face of a metal, it went from 0.8 to 1.9 N/m with the mesh and the thickness.", "The slab is bare and stoichiometric. A learned potential (PET-OMat) chose its cut and starting positions, from which r²SCAN relaxed it. A reconstruction may have been missed, and no other thickness was tried.", "The values leave out spin–orbit coupling."], "values": {"surface_energy_J_per_m2": 0.96, "work_function_eV": 4.13, "tensile_surface_stress_averaged_over_directions_N_per_m": 0.8, "outer_atoms_move_out_from_slab_middle_A": {"Sn": -0.09}}, "structure": {"cell": {"a": 4.374, "b": 10.904, "c": 7.451}, "sites": [["Ca", "4c", 0, 0.0665, 0.25], ["Rh", "4c", 0, 0.7905, 0.25], ["Sn", "8f", 0, 0.3545, 0.0476]], "relaxed_in": "r²SCAN", "starting_structure": "a calculated one from the Materials Project", "slab": {"atoms": 16, "thickness_A": 14.9, "surface_cell": {"a": 4.37, "b": 5.87, "gamma": 68.1}}}, "ground_state": {"method": "r²SCAN", "program": "dft", "energy_above_hull_meV_per_atom": 0, "magnetic_order": "none"}, "notes_on_the_results": {"notes": ["The cut breaks 16.8 Ca–Sn (3.23 Å), 12.6 Sn–Sn (3.24 to 3.25 Å) and 8.4 Rh–Sn (2.72 Å) bonds per nm², for the two new faces together."]}, "run_times": {"this_property": ["The learned potential PET-OMat, first guess at the structure, which DFT may not use (8 atoms): 18 s on 4 vCPUs (Intel Xeon).", "The learned potential PET-OMat, screening and relaxations of candidate slabs, 3 runs (at most 112 atoms): from 29 s (1 face) to 2.2 min (14 faces) on 16 vCPUs, summing to 3.2 min.", "r²SCAN relaxation in a fixed cell (24 atoms, 45 k-points, cell with vacuum, 4 steps): 92 s on 4 vCPUs (Intel Xeon 6975P-C).", "r²SCAN relaxation in a fixed cell, 2 runs (cell with vacuum): 27 s (16 atoms, 81 k-points, 4 steps) and 56 s (40 atoms, 20 k-points, 7 steps) on 16 vCPUs (Intel Xeon).", "r²SCAN single point, 2 runs: 33 s (8 atoms, 1,248 k-points) and 2.8 min (24 atoms, 104 k-points, cell with vacuum) on 4 vCPUs.", "r²SCAN single point, 4 runs: from 17 s (8 atoms, 1,200 k-points) to 61 s (16 atoms, 169 k-points, cell with vacuum) on 16 vCPUs (Intel Xeon), summing to 2.4 min.", "Together these used 2.2 vCPU-hours.", "These runs were for 3 cuts of its faces together."]}}